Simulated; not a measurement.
{"material": "β-Ga₂O₃/β-Al₀.₂₅Ga₁.₇₅O₃ on β-Al₀.₅Ga₁.₅O₃(−201)", "family": "junctions of β-Ga₂O₃'s alloys", "design": {"substrate": "beta-Al0.5Ga1.5O3", "face": "-201", "first": "beta-Ga2O3", "second": "beta-Al0.25Ga1.75O3"}, "junction": "β-Ga₂O₃/β-Al₀.₂₅Ga₁.₇₅O₃ on β-Al₀.₅Ga₁.₅O₃(−201)", "structure": "β-gallia", "substrate": "β-Al₀.₅Ga₁.₅O₃", "face": "(−201)", "method": {"program": "dft", "version": "0.2.0 for most permittivities and relaxations of superlattices", "settings": "PAW at 520 eV. Each layer is relaxed in r²SCAN as a strained bulk crystal. Its band edges are those of a dielectric-dependent hybrid, which is PBE0 with its share of exact exchange set once to the inverse of the layer's electronic permittivity in r²SCAN. r²SCAN adds the shifts from a finer k-mesh and from spin–orbit coupling. The potentials at the atoms of an r²SCAN superlattice line up the two layers, whose middles are held while the interfaces relax, and the barriers are the mean of its two interfaces'."}, "check_against_measurements": {"summary": "The barrier for electrons was compared with 10 measured junctions of β-(Al,Ga)₂O₃ on β-Ga₂O₃ (Bhuiyan et al., 2020, 2021 and 2023; Wakabayashi et al., 2018), each a valence offset from photoemission plus measured gaps, with up to 52% Al, which was rounded to eighths. Its mean error was 0.07 eV in a value and 0.12 eV in a change between two junctions, but nine of the ten come from one laboratory and are uncertain by 0.15 to 0.2 eV, and four are on (100), which isn't offered here since its calculated value depends by up to 0.2 eV on where the alloy's cell is cut. The barrier for holes, on which the type of alignment rests, failed its check, and the face's effect, alloys with In or more Al, other substrates and the gaps are unchecked.", "properties": {"barrier for electrons": {"bar": "met", "least_change_taken_as_resolved": "0.2 eV"}}, "failed": {"barrier for holes": "an error in a change of 0.133 eV, against a bar of 0.06 and 0.125 for predicting no change"}}, "warnings": "An alloy is one small ordered cell, the interfaces are undoped, and the atoms don't vibrate. Whether a layer could be grown, or would relax its strain, separate or take another structure, is untested.", "definitions": "The barrier for electrons is the second layer's conduction edge less the first's, and that for holes is the first's valence edge less the second's. Of the four methods, the last is the result, and the only one that the check against measurements speaks of. The substrate only sets the lattice in the plane. Strain is positive under tension, against a lattice that in an alloy is interpolated linearly between calculated ones.", "barriers_from_the_first_layer_into_the_second_eV": {"r²SCAN": {"electrons": 0.159, "holes": -0.022}, "HSE06": {"electrons": 0.147, "holes": -0.029}, "dielectric-dependent hybrid": {"electrons": 0.179, "holes": 0.02}, "that hybrid with spin–orbit coupling": {"electrons": 0.179, "holes": 0.019}}, "calculated_alignment": "between straddling and staggered, as one barrier is under 0.1 eV", "layers": [{"material": "β-Ga₂O₃", "is_an_ordered_model_of_an_alloy": false, "strains_along_the_cell_vectors_in_the_plane_percent": [-0.94, -1.05], "principal_strains_in_the_plane_percent": [-1.05, -0.94], "strain_along_the_growth_percent": 0.78, "mean_bonds_A": {"Ga–O": 1.989, "Ga–O in tetrahedra": 1.839}, "electronic_permittivity_r2scan": 3.75, "share_of_exact_exchange": 0.266, "orbitals_of_the_edges_r2scan": {"valence": {"O 2p": 0.987, "Ga 3d": 0.007}, "conduction": {"O 2s": 0.321, "O 2p": 0.009, "Ga 4s": 0.655, "Ga 4p": 0.015}}, "gap_eV": {"r²SCAN": 3.104, "HSE06": 4.267, "dielectric-dependent hybrid": 5.163, "that hybrid with spin–orbit coupling": 5.163}, "structure_before_relaxing_A": {"symbols": ["O", "O", "O", "O", "O", "O", "O", "O", "O", "O", "O", "O", "Ga", "Ga", "Ga", "Ga", "Ga", "Ga", "Ga", "Ga"], "cell": [[14.598322, 0.0, 0.0], [0.0, 3.007, 0.0], [3.447268, 0.0, 4.718969]], "positions": [[3.273567, 0.0, 1.024016], [10.572728, 1.5035, 1.024016], [12.947998, 0.0, 1.038173], [5.648837, 1.5035, 1.038173], [8.154294, 0.0, 1.250527], [15.453455, 1.5035, 1.250527], [9.891296, 0.0, 3.468442], [2.592135, 1.5035, 3.468442], [5.097592, 0.0, 3.680796], [12.396753, 1.5035, 3.680796], [14.772023, 0.0, 3.694953], [7.472862, 1.5035, 3.694953], [4.984113, 0.0, 0.028314], [12.283274, 1.5035, 0.028314], [13.061476, 0.0, 4.690655], [5.762315, 1.5035, 4.690655], [14.611671, 0.0, 1.816803], [7.31251, 1.5035, 1.816803], [3.433919, 0.0, 2.902166], [10.73308, 1.5035, 2.902166]]}, "structure_after_relaxing_A": {"symbols": ["O", "O", "O", "O", "O", "O", "O", "O", "O", "O", "O", "O", "Ga", "Ga", "Ga", "Ga", "Ga", "Ga", "Ga", "Ga"], "cell": [[14.598322, 0.0, 0.0], [0.0, 3.007, 0.0], [3.398147, 0.0, 4.727238]], "positions": [[3.260179, 0.0, 1.021296], [10.55934, 1.5035, 1.021296], [12.935562, -0.0, 1.048458], [5.636401, 1.5035, 1.048458], [8.139055, -0.0, 1.249343], [15.438216, 1.5035, 1.249343], [9.857414, 0.0, 3.477895], [2.558253, 1.5035, 3.477895], [5.060907, 0.0, 3.67878], [12.360068, 1.5035, 3.67878], [14.73629, 0.0, 3.705942], [7.437129, 1.5035, 3.705942], [4.998189, 0.0, 0.011187], [12.29735, 1.5035, 0.011187], [12.99828, 0.0, 4.716051], [5.699119, 1.5035, 4.716051], [14.580977, 0.0, 1.84871], [7.281816, 1.5035, 1.84871], [3.415491, -0.0, 2.878528], [10.714652, 1.5035, 2.878528]]}}, {"material": "β-Al₀.₂₅Ga₁.₇₅O₃", "is_an_ordered_model_of_an_alloy": true, "strains_along_the_cell_vectors_in_the_plane_percent": [-0.47, -0.53], "principal_strains_in_the_plane_percent": [-0.53, -0.47], "strain_along_the_growth_percent": 0.35, "mean_bonds_A": {"Al–O": 1.939, "Ga–O": 1.99, "Ga–O in tetrahedra": 1.841}, "electronic_permittivity_r2scan": 3.66, "share_of_exact_exchange": 0.274, "orbitals_of_the_edges_r2scan": {"valence": {"O 2p": 0.985, "Ga 4p": 0.005, "Ga 3d": 0.007}, "conduction": {"O 2s": 0.315, "O 2p": 0.026, "Al 3s": 0.039, "Ga 4s": 0.605, "Ga 4p": 0.014}}, "gap_eV": {"r²SCAN": 3.241, "HSE06": 4.385, "dielectric-dependent hybrid": 5.361, "that hybrid with spin–orbit coupling": 5.361}, "structure_before_relaxing_A": {"symbols": ["O", "O", "O", "O", "O", "O", "O", "O", "O", "O", "O", "O", "Al", "Ga", "Ga", "Ga", "Ga", "Ga", "Ga", "Ga"], "cell": [[14.598322, 0.0, 0.0], [0.0, 3.007, 0.0], [3.422756, 0.0, 4.685411]], "positions": [[3.268248, 0.0, 1.016734], [10.567409, 1.5035, 1.016734], [12.942605, 0.0, 1.03079], [5.643444, 1.5035, 1.03079], [8.147798, 0.0, 1.241634], [15.446959, 1.5035, 1.241634], [9.87328, 0.0, 3.443777], [2.574119, 1.5035, 3.443777], [5.078473, 0.0, 3.654621], [12.377634, 1.5035, 3.654621], [14.75283, 0.0, 3.668677], [7.453669, 1.5035, 3.668677], [4.983966, 0.0, 0.028112], [12.283127, 1.5035, 0.028112], [13.037112, 0.0, 4.657299], [5.737951, 1.5035, 4.657299], [14.602234, 0.0, 1.803883], [7.303073, 1.5035, 1.803883], [3.418844, 0.0, 2.881528], [10.718005, 1.5035, 2.881528]]}, "structure_after_relaxing_A": {"symbols": ["O", "O", "O", "O", "O", "O", "O", "O", "O", "O", "O", "O", "Al", "Ga", "Ga", "Ga", "Ga", "Ga", "Ga", "Ga"], "cell": [[14.598322, 0.0, 0.0], [0.0, 3.007, 0.0], [3.404206, 0.0, 4.687867]], "positions": [[3.328564, -0.0, 0.993766], [10.549824, 1.5035, 1.030068], [12.950328, -0.0, 1.036238], [5.622364, 1.5035, 0.972536], [8.117646, 0.0, 1.248606], [15.468767, 1.5035, 1.230931], [9.805496, -0.0, 3.491814], [2.575332, 1.5035, 3.445048], [5.09947, -0.0, 3.630548], [12.334826, 1.5035, 3.653996], [14.733938, -0.0, 3.677479], [7.479793, 1.5035, 3.688152], [4.988326, 0.0, 0.006388], [12.291241, 1.5035, 0.018621], [12.985334, -0.0, 4.684959], [5.743693, 1.5035, 4.671297], [14.599385, 0.0, 1.821535], [7.243171, 1.5035, 1.829405], [3.440227, -0.0, 2.85459], [10.667558, 1.5035, 2.892692]]}}], "superlattice": {"thicknesses_A": {"β-Al₀.₂₅Ga₁.₇₅O₃": 14.1, "β-Ga₂O₃": 14.2}, "atoms_held": [1, 4, 7, 10, 13, 16, 19, 22, 25, 28, 31, 34, 37, 40, 43, 46, 49, 52, 55, 58, 61, 64, 67, 70, 73, 76, 79, 82, 85, 88, 91, 94, 97, 100, 103, 106, 109, 112, 115, 118], "structure_before_relaxing_A": {"symbols": ["O", "O", "O", "O", "O", "O", "O", "O", "O", "O", "O", "O", "O", "O", "O", "O", "O", "O", "O", "O", "O", "O", "O", "O", "O", "O", "O", "O", "O", "O", "O", "O", "O", "O", "O", "O", "Al", "Al", "Al", "Ga", "Ga", "Ga", "Ga", "Ga", "Ga", "Ga", "Ga", "Ga", "Ga", "Ga", "Ga", "Ga", "Ga", "Ga", "Ga", "Ga", "Ga", "Ga", "Ga", "Ga", "O", "O", "O", "O", "O", "O", "O", "O", "O", "O", "O", "O", "O", "O", "O", "O", "O", "O", "O", "O", "O", "O", "O", "O", "O", "O", "O", "O", "O", "O", "O", "O", "O", "O", "O", "O", "Ga", "Ga", "Ga", "Ga", "Ga", "Ga", "Ga", "Ga", "Ga", "Ga", "Ga", "Ga", "Ga", "Ga", "Ga", "Ga", "Ga", "Ga", "Ga", "Ga", "Ga", "Ga", "Ga", "Ga"], "cell": [[14.598322, 0.0, 0.0], [0.0, 3.007, 0.0], [5.808737, 0.0, 28.245315]], "positions": [[3.328564, 0.0, 0.993766], [6.73277, 0.0, 5.681633], [10.136976, 0.0, 10.3695], [10.549824, 1.5035, 1.030068], [13.95403, 1.5035, 5.717935], [2.759914, 1.5035, 10.405802], [12.950328, 0.0, 1.036238], [1.756212, 0.0, 5.724105], [5.160418, 0.0, 10.411972], [5.622364, 1.5035, 0.972536], [9.02657, 1.5035, 5.660403], [12.430776, 1.5035, 10.34827], [8.117646, 0.0, 1.248606], [11.521852, 0.0, 5.936473], [14.926058, 0.0, 10.62434], [0.870445, 1.5035, 1.230931], [4.274651, 1.5035, 5.918798], [7.678857, 1.5035, 10.606665], [9.805496, 0.0, 3.491814], [13.209702, 0.0, 8.179681], [16.613908, 0.0, 12.867548], [2.575332, 1.5035, 3.445048], [5.979538, 1.5035, 8.132915], [9.383744, 1.5035, 12.820782], [5.09947, 0.0, 3.630548], [8.503676, 0.0, 8.318415], [11.907882, 0.0, 13.006282], [12.334826, 1.5035, 3.653996], [15.739032, 1.5035, 8.341863], [4.544916, 1.5035, 13.02973], [14.733938, 0.0, 3.677479], [3.539822, 0.0, 8.365346], [6.944028, 0.0, 13.053213], [7.479793, 1.5035, 3.688152], [10.883999, 1.5035, 8.376019], [14.288205, 1.5035, 13.063886], [4.988326, 0.0, 0.006388], [8.392532, 0.0, 4.694255], [11.796738, 0.0, 9.382122], [12.291241, 1.5035, 0.018621], [1.097125, 1.5035, 4.706488], [4.501331, 1.5035, 9.394355], [12.985334, 0.0, 4.684959], [16.38954, 0.0, 9.372826], [5.195424, 0.0, 14.060693], [5.743693, 1.5035, 4.671297], [9.147899, 1.5035, 9.359164], [12.552105, 1.5035, 14.047031], [14.599385, 0.0, 1.821535], [3.405269, 0.0, 6.509402], [6.809475, 0.0, 11.197269], [7.243171, 1.5035, 1.829405], [10.647377, 1.5035, 6.517272], [14.051583, 1.5035, 11.205139], [3.440227, 0.0, 2.85459], [6.844433, 0.0, 7.542457], [10.248639, 0.0, 12.230324], [10.667558, 1.5035, 2.892692], [14.071764, 1.5035, 7.580559], [2.877648, 1.5035, 12.268426], [13.472797, 0.0, 15.084897], [16.870944, 0.0, 19.812135], [5.670769, 0.0, 24.539373], [6.173636, 1.5035, 15.084897], [9.571783, 1.5035, 19.812135], [12.96993, 1.5035, 24.539373], [8.549858, 0.0, 15.112059], [11.948005, 0.0, 19.839297], [15.346152, 0.0, 24.566535], [15.849019, 1.5035, 15.112059], [4.648844, 1.5035, 19.839297], [8.046991, 1.5035, 24.566535], [3.753351, 0.0, 15.312944], [7.151498, 0.0, 20.040182], [10.549645, 0.0, 24.76742], [11.052512, 1.5035, 15.312944], [14.450659, 1.5035, 20.040182], [17.848806, 1.5035, 24.76742], [5.47171, 0.0, 17.541496], [8.869857, 0.0, 22.268734], [12.268004, 0.0, 26.995972], [12.770871, 1.5035, 17.541496], [16.169018, 1.5035, 22.268734], [19.567165, 1.5035, 26.995972], [15.273525, 0.0, 17.742381], [18.671672, 0.0, 22.469619], [7.471497, 0.0, 27.196857], [7.974364, 1.5035, 17.742381], [11.372511, 1.5035, 22.469619], [14.770658, 1.5035, 27.196857], [10.350586, 0.0, 17.769543], [13.748733, 0.0, 22.496781], [17.14688, 0.0, 27.224019], [17.649747, 1.5035, 17.769543], [6.449572, 1.5035, 22.496781], [9.847719, 1.5035, 27.224019], [15.210807, 0.0, 14.074788], [4.010632, 0.0, 18.802026], [7.408779, 0.0, 23.529264], [7.911646, 1.5035, 14.074788], [11.309793, 1.5035, 18.802026], [14.70794, 1.5035, 23.529264], [8.612576, 0.0, 18.779652], [12.010723, 0.0, 23.50689], [15.40887, 0.0, 28.234128], [15.911737, 1.5035, 18.779652], [19.309884, 1.5035, 23.50689], [8.109709, 1.5035, 28.234128], [10.195273, 0.0, 15.912311], [13.59342, 0.0, 20.639549], [16.991567, 0.0, 25.366787], [17.494434, 1.5035, 15.912311], [6.294259, 1.5035, 20.639549], [9.692406, 1.5035, 25.366787], [13.628109, 0.0, 16.942129], [17.026256, 0.0, 21.669367], [5.826081, 0.0, 26.396605], [6.328948, 1.5035, 16.942129], [9.727095, 1.5035, 21.669367], [13.125242, 1.5035, 26.396605]]}, "structure_after_relaxing_A": {"symbols": ["O", "O", "O", "O", "O", "O", "O", "O", "O", "O", "O", "O", "O", "O", "O", "O", "O", "O", "O", "O", "O", "O", "O", "O", "O", "O", "O", "O", "O", "O", "O", "O", "O", "O", "O", "O", "Al", "Al", "Al", "Ga", "Ga", "Ga", "Ga", "Ga", "Ga", "Ga", "Ga", "Ga", "Ga", "Ga", "Ga", "Ga", "Ga", "Ga", "Ga", "Ga", "Ga", "Ga", "Ga", "Ga", "O", "O", "O", "O", "O", "O", "O", "O", "O", "O", "O", "O", "O", "O", "O", "O", "O", "O", "O", "O", "O", "O", "O", "O", "O", "O", "O", "O", "O", "O", "O", "O", "O", "O", "O", "O", "Ga", "Ga", "Ga", "Ga", "Ga", "Ga", "Ga", "Ga", "Ga", "Ga", "Ga", "Ga", "Ga", "Ga", "Ga", "Ga", "Ga", "Ga", "Ga", "Ga", "Ga", "Ga", "Ga", "Ga"], "cell": [[14.598322, 0.0, 0.0], [0.0, 3.007, 0.0], [5.808737, 0.0, 28.245315]], "positions": [[3.333964, 0.0, 0.98021], [6.73277, 0.0, 5.681633], [10.13441, -0.0, 10.368889], [10.547953, 1.5035, 1.022585], [13.95403, 1.5035, 5.717935], [2.765536, 1.5035, 10.39358], [12.949006, -0.0, 1.030584], [1.756212, 0.0, 5.724105], [5.157547, -0.0, 10.414867], [5.632971, 1.5035, 0.95832], [9.02657, 1.5035, 5.660403], [12.426838, 1.5035, 10.344957], [8.120743, 0.0, 1.240283], [11.521852, 0.0, 5.936473], [14.928967, 0.0, 10.628343], [0.873788, 1.5035, 1.227325], [4.274651, 1.5035, 5.918798], [7.675878, 1.5035, 10.603504], [9.804237, -0.0, 3.488488], [13.209702, 0.0, 8.179681], [16.669146, 0.0, 12.843749], [2.576269, 1.5035, 3.44098], [5.979538, 1.5035, 8.132915], [9.376416, 1.5035, 12.819085], [5.096831, -0.0, 3.626094], [8.503676, 0.0, 8.318415], [11.883802, -0.0, 13.022722], [12.331827, 1.5035, 3.652995], [15.739032, 1.5035, 8.341863], [4.576712, 1.5035, 13.030176], [14.733312, -0.0, 3.674455], [3.539822, 0.0, 8.365346], [6.956379, 0.0, 13.053012], [7.478928, 1.5035, 3.685118], [10.883999, 1.5035, 8.376019], [14.240843, 1.5035, 13.056014], [4.999155, 0.0, -0.004745], [8.392532, 0.0, 4.694255], [11.793979, -0.0, 9.379069], [12.289599, 1.5035, 0.010002], [1.097125, 1.5035, 4.706488], [4.503188, 1.5035, 9.387635], [12.984593, -0.0, 4.681381], [16.38954, 0.0, 9.372826], [5.214974, 0.0, 14.065122], [5.741352, 1.5035, 4.666534], [9.147899, 1.5035, 9.359164], [12.515749, 1.5035, 14.069007], [14.599878, 0.0, 1.814989], [3.405269, 0.0, 6.509402], [6.809004, -0.0, 11.198792], [7.249271, 1.5035, 1.824457], [10.647377, 1.5035, 6.517272], [14.046757, 1.5035, 11.197232], [3.437926, -0.0, 2.843385], [6.844433, 0.0, 7.542457], [10.239689, -0.0, 12.229188], [10.666151, 1.5035, 2.88575], [14.071764, 1.5035, 7.580559], [2.923697, 1.5035, 12.247293], [13.466849, -0.0, 15.098804], [16.870944, 0.0, 19.812135], [5.67336, 0.0, 24.53996], [6.17612, 1.5035, 15.092628], [9.571783, 1.5035, 19.812135], [12.964336, 1.5035, 24.552103], [8.551488, 0.0, 15.117375], [11.948005, 0.0, 19.839297], [15.349284, 0.0, 24.563131], [15.838882, 1.5035, 15.126301], [4.648844, 1.5035, 19.839297], [8.051384, 1.5035, 24.569898], [3.751251, -0.0, 15.321763], [7.151498, 0.0, 20.040182], [10.547286, -0.0, 24.763859], [11.048684, 1.5035, 15.316809], [14.450659, 1.5035, 20.040182], [17.851852, 1.5035, 24.770587], [5.473483, 0.0, 17.545411], [8.869857, 0.0, 22.268734], [12.213785, -0.0, 27.021765], [12.770095, 1.5035, 17.545831], [16.169018, 1.5035, 22.268734], [19.574144, 1.5035, 26.997164], [15.276168, 0.0, 17.746827], [18.671672, 0.0, 22.469619], [7.494737, 0.0, 27.181214], [7.977764, 1.5035, 17.743405], [11.372511, 1.5035, 22.469619], [14.739479, 1.5035, 27.196673], [10.351319, 0.0, 17.772755], [13.748733, 0.0, 22.496781], [17.134611, -0.0, 27.224218], [17.650566, 1.5035, 17.7727], [6.449572, 1.5035, 22.496781], [9.894412, 1.5035, 27.232078], [15.200166, -0.0, 14.086292], [4.010632, 0.0, 18.802026], [7.41148, 0.0, 23.532535], [7.913685, 1.5035, 14.083178], [11.309793, 1.5035, 18.802026], [14.706482, 1.5035, 23.535502], [8.613275, 0.0, 18.783496], [12.010723, 0.0, 23.50689], [15.389897, -0.0, 28.230302], [15.914023, 1.5035, 18.784169], [19.309884, 1.5035, 23.50689], [8.145754, 1.5035, 28.212163], [10.194844, -0.0, 15.919082], [13.59342, 0.0, 20.639549], [16.992056, 0.0, 25.365249], [17.488595, 1.5035, 15.916982], [6.294259, 1.5035, 20.639549], [9.69763, 1.5035, 25.374504], [13.630293, 0.0, 16.953339], [17.026256, 0.0, 21.669367], [5.834712, 0.0, 26.397704], [6.33043, 1.5035, 16.949405], [9.727095, 1.5035, 21.669367], [13.079736, 1.5035, 26.418277]]}}, "run_times": ["r²SCAN relaxation of a strained layer in the DFT code, 2 runs (20 atoms): 33 to 54 s each on 16 vCPUs (AMD EPYC, Intel Xeon).", "r²SCAN bands and permittivity of a strained layer in the DFT code, 2 runs (20 atoms): 69 to 75 s each on 16 vCPUs (AMD EPYC).", "r²SCAN, HSE06, dielectric-dependent hybrid and spin–orbit levels of a strained layer in the DFT code, 2 runs (20 atoms): 38 to 82 s each on 16 vCPUs (AMD EPYC, Intel Xeon).", "r²SCAN relaxation of the superlattice (120 atoms): 80 s on 16 vCPUs (AMD EPYC)."]}